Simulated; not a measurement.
{"material": "amorphous Nd₀.₈B₀.₂O₁.₂₉N₀.₁₄ on Ge", "family": "amorphous insulators on silicon, germanium and other cubic channels", "design": {"channel": "Ge", "host": "Nd", "guest": "B", "share": 0.2, "nitrogen": 0.1}, "what": "one cell of amorphous Nd₀.₈B₀.₂O₁.₂₉N₀.₁₄", "formula": "Nd32B8N6O51", "method": "Quenched from the melt with the learned potential PET-MAD, which also gave the vibrations, and relaxed with its cell in r²SCAN (our DFT code). The gap with vibrations is from one snapshot, so its difference from the gap at rest is noisy. A gap is at Γ. It passes over one filled level for every 20 anions, and up to as many empty ones that are spread over fewer than ten atoms. The optical permittivity is from r²SCAN in VASP.", "check_against_measurements": {"summary": "This method failed its check, against internal photoemission from one group on 12 channels and photoemission from seven groups on silicon. Between channels, a change in the insulator's conduction edge over the channel's valence edge was 0.68 eV off (root mean square), where 0.5 was allowed and predicting no change gives 0.70. A change of insulator was 0.69 eV off for electrons, against 0.64, and 0.87 for holes, against 0.92. Without silica, both were about twice as far off as predicting no change. Against internal photoemission, the conduction edges of insulators other than silica lay 0.5 eV too low on silicon, on average, and 0.5 eV too high on germanium. Barriers for holes were 0.7 eV too high on average, and Al₂O₃'s and HfO₂'s on silicon 0.9 to 2.3 eV too high. Nine of the alloy channels weren't compared, SiGe among them. The channel's gap, which the barrier for electrons subtracts, is unchecked, as are the density, the permittivity and the bonds.", "properties": {}}, "known_limit": "Where our DFT code holds a lanthanide's 4f shell in the core, it uses pslibrary's PAW files with an added f projector. That projector was set by agreement with VASP, so a repeat in VASP isn't wholly independent.", "caveats": ["The learned potential treated Nd as La. DFT has Nd with its 4f shell in the core, so the edges leave out any 4f levels.", "By our own rule, a cell is partly crystallised if its cations' strongest Bragg peak is over half a perfect crystal's. Glassy ones have 0.15 to 0.4 of it, and some lie between.", "The hybrid's gaps of these glasses can miss those of real films by about 2 eV either way. Silica's is 9.9 eV against a measured 8.9 (Afanas'ev and Stesmans, 2000)."], "quench_ps": 13.8, "partly_crystallised": false, "density_g_cm3": 6.086, "optical_permittivity_zz": 4.025, "gap_ev": {"r2scan": 3.259, "hse06": 4.105, "dielectric_dependent_pbe0": 4.825, "dielectric_dependent_pbe0_with_vibrations": 5.056}, "cations": {"B": {"anions_around": 2.625, "median_bond_angstrom": 1.377}, "Nd": {"anions_around": 6.531, "median_bond_angstrom": 2.436}}, "largest_force_left_ev_angstrom": 0.026, "structure_from_learned_potential": {"lattice_angstrom": [[11.748, 0.0, 0.0], [0.0, 11.748, 0.0], [0.0, 0.0, 11.748]], "sites_fractional": [["Nd", 0.0664, 0.492, 0.8344], ["O", 0.9005, 0.1922, 0.5149], ["Nd", 0.7034, 0.0711, 0.5852], ["O", 0.1653, 0.791, 0.871], ["O", 0.716, 0.8362, 0.4819], ["O", 0.5606, 0.4174, 0.371], ["Nd", 0.8165, 0.9447, 0.2744], ["B", 0.0221, 0.0292, 0.1008], ["Nd", 0.9709, 0.7775, 0.7234], ["Nd", 0.1831, 0.4552, 0.5487], ["Nd", 0.9434, 0.4354, 0.3469], ["Nd", 0.7225, 0.6354, 0.3892], ["Nd", 0.118, 0.1825, 0.3055], ["O", 0.0067, 0.6846, 0.9336], ["O", 0.0993, 0.3488, 0.9659], ["O", 0.5391, 0.1057, 0.7554], ["Nd", 0.4776, 0.9704, 0.8944], ["O", 0.6681, 0.4056, 0.7296], ["B", 0.0801, 0.9439, 0.2943], ["O", 0.7044, 0.0797, 0.3855], ["O", 0.9919, 0.9826, 0.7829], ["N", 0.6903, 0.9015, 0.911], ["O", 0.0742, 0.5689, 0.3953], ["O", 0.889, 0.7337, 0.5195], ["Nd", 0.177, 0.5503, 0.2066], ["N", 0.3722, 0.5072, 0.22], ["Nd", 0.3839, 0.6191, 0.9406], ["Nd", 0.2699, 0.7148, 0.6897], ["O", 0.3708, 0.3414, 0.5397], ["Nd", 0.6722, 0.5607, 0.8446], ["O", 0.4962, 0.6666, 0.775], ["N", 0.1328, 0.9845, 0.401], ["O", 0.6604, 0.6183, 0.0304], ["O", 0.0843, 0.6304, 0.6729], ["O", 0.769, 0.4878, 0.2347], ["Nd", 0.8587, 0.05, 0.912], ["O", 0.1873, 0.6773, 0.0346], ["O", 0.8698, 0.9253, 0.5792], ["N", 0.5068, 0.4377, 0.9412], ["Nd", 0.6373, 0.2457, 0.8541], ["Nd", 0.2723, 0.8637, 0.1242], ["O", 0.4251, 0.802, 0.0036], ["Nd", 0.8488, 0.3351, 0.6402], ["O", 0.7399, 0.7535, 0.7537], ["B", 0.2578, 0.9797, 0.4236], ["O", 0.7835, 0.7528, 0.2252], ["O", 0.777, 0.2126, 0.9878], ["B", 0.5322, 0.185, 0.1196], ["O", 0.3773, 0.8989, 0.7385], ["O", 0.5261, 0.9888, 0.5365], ["Nd", 0.5147, 0.0158, 0.3345], ["O", 0.3079, 0.8795, 0.4528], ["O", 0.8562, 0.4861, 0.9226], ["O", 0.9156, 0.9799, 0.0968], ["O", 0.9395, 0.2606, 0.249], ["O", 0.1647, 0.3594, 0.3773], ["O", 0.0433, 0.1142, 0.0195], ["Nd", 0.709, 0.2752, 0.3593], ["O", 0.2218, 0.73, 0.2702], ["O", 0.0366, 0.387, 0.67], ["O", 0.6457, 0.9627, 0.1923], ["N", 0.1055, 0.0031, 0.1876], ["Nd", 0.3739, 0.3346, 0.3245], ["O", 0.2872, 0.6248, 0.5178], ["Nd", 0.4012, 0.687, 0.3558], ["Nd", 0.5469, 0.8027, 0.6251], ["Nd", 0.3953, 0.1374, 0.6101], ["O", 0.5544, 0.6502, 0.5114], ["B", 0.4315, 0.3693, 0.8935], ["Nd", 0.9242, 0.3239, 0.056], ["O", 0.7885, 0.4443, 0.4804], ["B", 0.7152, 0.8267, 0.8335], ["O", 0.0023, 0.8575, 0.3024], ["Nd", 0.2352, 0.2126, 0.0024], ["O", 0.5722, 0.6531, 0.262], ["B", 0.8251, 0.8305, 0.525], ["Nd", 0.191, 0.9785, 0.8044], ["O", 0.5178, 0.1512, 0.0165], ["Nd", 0.573, 0.4795, 0.1657], ["N", 0.5398, 0.2229, 0.2247], ["O", 0.79, 0.1674, 0.749], ["O", 0.3192, 0.0836, 0.4128], ["O", 0.3674, 0.2941, 0.8486], ["O", 0.2594, 0.5548, 0.8128], ["O", 0.1235, 0.8589, 0.6342], ["Nd", 0.5449, 0.4361, 0.5636], ["O", 0.6263, 0.2494, 0.5386], ["O", 0.99, 0.4951, 0.1575], ["O", 0.2072, 0.1136, 0.6633], ["Nd", 0.8599, 0.6242, 0.0897], ["Nd", 0.1084, 0.757, 0.4462], ["B", 0.1177, 0.718, 0.9488], ["O", 0.2967, 0.0185, 0.9709], ["Nd", 0.0281, 0.0578, 0.5855], ["O", 0.2587, 0.2402, 0.1842], ["O", 0.433, 0.8589, 0.2375], ["Nd", 0.5968, 0.7941, 0.1216]]}, "structure_after_r2scan": {"lattice_angstrom": [[11.35, 0.746, 0.18], [0.746, 11.756, 0.284], [0.18, 0.284, 11.513]], "sites_fractional": [["Nd", 0.0713, 0.4846, 0.8237], ["O", 0.9556, 0.2113, 0.463], ["Nd", 0.6809, 0.0805, 0.5838], ["O", 0.1926, 0.7827, 0.8574], ["O", 0.7039, 0.8391, 0.4677], ["O", 0.5497, 0.4213, 0.3673], ["Nd", 0.7863, 0.9428, 0.2698], ["B", 0.0112, 0.034, 0.1103], ["Nd", 0.9589, 0.7741, 0.7255], ["Nd", 0.1764, 0.4446, 0.5325], ["Nd", 0.9688, 0.4111, 0.3129], ["Nd", 0.7318, 0.6395, 0.3987], ["Nd", 0.1394, 0.1557, 0.3442], ["O", 0.0175, 0.7002, 0.9211], ["O", 0.0875, 0.3262, 0.9409], ["O", 0.5381, 0.1267, 0.7503], ["Nd", 0.4849, 0.9958, 0.9098], ["O", 0.6758, 0.426, 0.7099], ["B", 0.0696, 0.9424, 0.3119], ["O", 0.6907, 0.0881, 0.3798], ["O", 0.9838, 0.9542, 0.7957], ["N", 0.7075, 0.8981, 0.923], ["O", 0.0639, 0.5624, 0.3832], ["O", 0.88, 0.7278, 0.5325], ["Nd", 0.1702, 0.5771, 0.2028], ["N", 0.3711, 0.5147, 0.1939], ["Nd", 0.3772, 0.6376, 0.9468], ["Nd", 0.2658, 0.6906, 0.6792], ["O", 0.3681, 0.3155, 0.5355], ["Nd", 0.6624, 0.5726, 0.8295], ["O", 0.4708, 0.6766, 0.7678], ["N", 0.1413, 0.9456, 0.4122], ["O", 0.6578, 0.6249, 0.0213], ["O", 0.0915, 0.6181, 0.6513], ["O", 0.7859, 0.4035, 0.1992], ["Nd", 0.8519, 0.0512, 0.9146], ["O", 0.1781, 0.7175, 0.0496], ["O", 0.8408, 0.9202, 0.5864], ["N", 0.5215, 0.443, 0.9381], ["Nd", 0.6356, 0.2671, 0.8241], ["Nd", 0.2719, 0.8745, 0.1452], ["O", 0.4259, 0.8139, 0.012], ["Nd", 0.8585, 0.3319, 0.6129], ["O", 0.7106, 0.7652, 0.7486], ["B", 0.2592, 0.9379, 0.4583], ["O", 0.7867, 0.7485, 0.217], ["O", 0.7907, 0.2406, 0.9392], ["B", 0.5683, 0.1983, 0.1003], ["O", 0.3855, 0.9462, 0.7529], ["O", 0.5142, 0.0053, 0.5337], ["Nd", 0.4849, 0.0392, 0.3213], ["O", 0.3253, 0.8364, 0.5037], ["O", 0.8667, 0.5175, 0.8979], ["O", 0.8917, 0.0241, 0.1199], ["O", 0.0379, 0.2573, 0.1865], ["O", 0.1757, 0.3503, 0.3586], ["O", 0.0493, 0.0708, 0.9997], ["Nd", 0.7127, 0.2802, 0.3502], ["O", 0.2179, 0.7338, 0.2879], ["O", 0.0359, 0.3877, 0.6621], ["O", 0.6117, 0.9731, 0.1756], ["N", 0.0941, 0.0063, 0.2037], ["Nd", 0.3805, 0.3401, 0.3061], ["O", 0.3221, 0.57, 0.5231], ["Nd", 0.4069, 0.6694, 0.3614], ["Nd", 0.5149, 0.8204, 0.6103], ["Nd", 0.3642, 0.1228, 0.6268], ["O", 0.5597, 0.6479, 0.5128], ["B", 0.431, 0.3836, 0.9638], ["Nd", 0.9093, 0.3404, 0.0366], ["O", 0.8106, 0.4497, 0.4465], ["B", 0.7078, 0.8316, 0.8358], ["O", 0.9763, 0.8787, 0.3273], ["Nd", 0.205, 0.2045, 0.058], ["O", 0.5858, 0.6394, 0.2633], ["B", 0.8073, 0.8301, 0.5276], ["Nd", 0.1834, 0.9812, 0.838], ["O", 0.5668, 0.1562, 0.9989], ["Nd", 0.5868, 0.4798, 0.1529], ["N", 0.5641, 0.2523, 0.198], ["O", 0.8209, 0.1505, 0.7122], ["O", 0.3025, 0.0432, 0.4574], ["O", 0.3495, 0.3216, 0.9853], ["O", 0.2539, 0.5556, 0.8362], ["O", 0.1041, 0.8427, 0.6251], ["Nd", 0.5208, 0.4404, 0.558], ["O", 0.6609, 0.2718, 0.5454], ["O", 0.9929, 0.5147, 0.1364], ["O", 0.1671, 0.0998, 0.6796], ["Nd", 0.8632, 0.6462, 0.054], ["Nd", 0.0824, 0.7433, 0.4514], ["B", 0.1268, 0.7321, 0.9424], ["O", 0.2988, 0.0359, 0.9878], ["Nd", 0.0057, 0.0397, 0.6032], ["O", 0.3213, 0.1647, 0.2375], ["O", 0.4263, 0.86, 0.2659], ["Nd", 0.5887, 0.7922, 0.1327]]}, "run_times": ["r²SCAN and HSE06 on the channel's crystal in our DFT code (8 atoms): 44 s on 16 vCPUs (Intel Xeon).", "melt, quench and vibrations of the glass with PET-MAD, 6 runs (97 atoms): 2,103 to 2,164 s each on 4 vCPUs (AMD EPYC).", "r²SCAN relaxation of the glass in our DFT code, 6 runs (97 atoms): 288 to 795 s each on 16 vCPUs (AMD EPYC).", "levels of the glass in our DFT code, once with HSE06 and twice with dielectric-dependent PBE0, 6 runs (97 atoms): 206 to 403 s each on 16 vCPUs (AMD EPYC, Intel Xeon).", "melt and quench of the insulator on the channel with PET-MAD, 10 runs (225 atoms): 506 to 1,384 s each on 16 vCPUs (AMD EPYC, Intel Xeon).", "r²SCAN relaxation of the stack in our DFT code, 10 runs (225 atoms): 424 to 738 s each on 16 vCPUs (AMD EPYC)."]}